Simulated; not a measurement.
{"formula": "PdSO4", "space_group": "C2/c", "property": "point defect", "of": {"defect": "N on O's site", "site": ["O", "8f", 0.1682, 0.0577, 0.7856]}, "method": {"name": "r²SCAN supercell at one k-point, searched from several starting structures in PBEsol, corrected for its size, and set against HSE06's band edges", "program": "VASP 6.6.1, with our DFT code for the band edges and the permittivity, our DFT code for the search for higher spins, and pydefect 0.10.1 for the correction", "known_error": "Twenty-four acceptors' levels were 0.26 eV from measured ones on average, and mostly too deep; formation energies were 0.5 eV off for Schottky and Frenkel pairs, nearly all in halides, and a like calculation of neutral oxygen vacancies was 0.8 eV off."}, "notes": ["Charges from +1 to −1 were calculated, in a supercell of 48 atoms whose images lie 9.6 Å apart. There, at one mean-value k-point, away from Γ, VASP relaxed nine defect structures with PBEsol, and then, with r²SCAN, the best at each charge that the defect held. A relaxation stops, often at its first step in the second functional, once it is predicted to gain under 4 meV more in the first or 8 meV in the second, and that gain is counted. One that runs out of steps may have up to 50 meV left. The size correction (after Kumagai and Oba) uses a static permittivity of 5.1 to 6.4 by axis. Of two sites it is on the one that is lowest at a charge of −1, by 0.02 eV in PBEsol. Its other charges were started only there, and on another site its levels may differ.", "N₂ and O₂ are taken as no richer than at 1000 K and 1 bar, and all else is at 0 K.", "Only the nearest neighbours are listed, so longer bonds may be left out. In such a compound of Pd, HSE06's gap may be too wide as well as too narrow, and the levels' depths err with it. The edges' error also passes into the formation energies of charged states, and of those with a shallow or localised carrier.", "The remaining notes are on the crystal's structure and ground state.", "In our tests on compounds of Rh, Ir, Pd, Pt or Au with oxygen or a halogen, the gap in r²SCAN was typically 30 to 50% narrower than HSE06's, which may itself be too wide."], "caution": "The crystal's structure or ground state is in some doubt; see the notes after the results.", "values": {"host_band_gap_eV": 3.15, "stable_charges": null, "transition_levels": [{"charges": "+1/0", "above_valence_band_eV": null, "below_conduction_band_eV": null}, {"charges": "0/-1", "above_valence_band_eV": 2.15, "below_conduction_band_eV": 1.0}], "formation_energy_with_fermi_level_at_valence_band_top_eV": {"+1": null, "0": 3.27, "-1": 5.42}, "formation_energy_with_fermi_level_in_mid_gap_eV": 3.27, "growth_for_these_energies": {"favours_the_defect": "most", "chemical_potentials_from_elements_at_0_K_eV": {"N": -1.03, "O": -1.36}, "in_equilibrium_with": ["N₂ gas at 1000 K and 1 bar", "solid PdS from the Materials Project"]}, "unpaired_electrons": {"+1": null, "0": 1, "-1": null}, "capture_of_a_carrier": {"charge_before": -1, "captures": "hole", "zero_phonon_line_eV": 2.15, "relaxation_energy_eV": 0.46, "mean_phonon_energy_meV": 88, "huang_rhys_factor": null, "classical_barrier_to_nonradiative_capture_eV": null, "emission_peak_if_radiative_eV": 1.69, "emission_width_at_300_K_eV": 0.49}}, "structure": {"cell": {"a": 7.471, "b": 6.02, "c": 7.691, "beta": 99.67}, "sites": [["Pd", "4c", 0.25, 0.25, 0], ["S", "4e", 0, 0.0779, 0.25], ["O", "8f", 0.0135, 0.2173, 0.0932], ["O", "8f", 0.1682, 0.0577, 0.7856]], "relaxed_in": "r²SCAN", "starting_structure": "a calculated one from the Materials Project"}, "ground_state": {"method": "r²SCAN", "program": "our DFT code", "energy_above_hull_meV_per_atom": 9, "magnetic_order": "none"}, "notes_on_the_results": {"notes": ["Aligned by the mean electrostatic potential, HSE06's valence-band top lies 1.03 eV below r²SCAN's, and its conduction-band bottom 0.70 eV above r²SCAN's, whose gap is 1.43 eV with the supercell's settings. Unless it is said below, a deep level stays put while those edges move, so its depth changes by that edge's shift.", "At a charge of −1, it has 1 S at 1.50 Å and 1 Pd at 1.96 Å, where O had 1 S at 1.48 Å and 1 Pd at 2.02 Å. At a charge of 0, with one unpaired electron and 77% of the atoms' spin on one N and one Pd, it has 1 S at 1.58 Å and 1 Pd at 1.89 Å, where O had 1 S at 1.48 Å and 1 Pd at 2.02 Å. At a charge of +1, it has 1 S at 1.58 Å and 1 Pd at 1.88 Å, where O had 1 S at 1.48 Å and 1 Pd at 2.02 Å.", "Where a closed shell's last filled and first empty orbitals lay close in energy and were at least partly localised, our DFT code relaxed it in r²SCAN both without spin and as a triplet. For the charge of +1, where they lay 0.09 eV apart, the triplet lies 0.79 eV higher than the closed shell once the spread carriers have moved with the band edges (0.23 eV lower before). So the spin at +1 is unsure in r²SCAN. For the charge of −1, where they lay 0.71 eV apart, the triplet lies 0.13 eV higher than the closed shell. So the spin at −1 is unsure in r²SCAN. No state with opposed spins and no net moment was sought.", "For the charge of +1 the higher spin is passed over only for how its spread carriers are counted. With the true, wider gap the defect might hold them otherwise than in r²SCAN, and that spin might then be the lower. So the energy at a charge of +1 turns on that, and isn't settled. That leaves the list of stable charges and the level (+1/0) unsettled.", "At a charge of −1 the defect can capture a hole from the valence-band top, which frees 2.15 eV. The atoms then move, by 1.2 amu^½ Å in mass-weighted distance, and give 0.46 eV to phonons, so the emission peaks at 1.69 eV. Of that relaxation, 0.16 eV is the correction for the cell's size, mostly for the ions' polarisation beyond it. The motion and its forces are only those within the cell. By the forces that set off that motion, the phonons' mean energy is 88 meV. That makes the band 0.48 eV wide at half its height in the cold, and 0.49 eV at 300 K. The classical barrier to capture and the Huang–Rhys factor are too sensitive to the small forces that were left on the initial structure to be given. Any error in HSE06's gap passes into these energies. Stiff modes rule the phonons' mean energy, so a Huang–Rhys factor made from it would be a lower bound. In our tests in GaN, this method's emission peaks were 0.15 to 0.9 eV too low.", "This method gives each carrier all of its band edge's move from r²SCAN to HSE06, or none of it, though a carrier may really take a part. Carriers that several atoms near the defect share are given none, which may leave the calculated state too low at a charge of +1. So the energy at a charge of +1 turns on that, and isn't settled. That leaves the same results unsettled.", "With two or more holes, this defect may have a lower structure than the search found, since the atoms around it can then bond or move in more ways than were tried. So the values that this is likeliest to change aren't given, and the others are for the structures that were found.", "The remaining notes are on the crystal's structure and ground state.", "The crystal lies 9 meV per atom above another structure of this formula, one from OQMD in space group P4_2/m."]}, "run_times": {"this_property": ["Our DFT code, r²SCAN single point (12 atoms, 63 k-points): 6 s on 4 vCPUs (Intel Xeon Platinum 8488C).", "Our DFT code, HSE06 single point (12 atoms, 108 k-points): 41 s on 16 vCPUs (Intel Xeon).", "Our DFT code, r²SCAN single point with band energies (12 atoms, 108 k-points, bands at 4 k-points): 6 s on 4 vCPUs (AMD EPYC 9R45).", "Our DFT code, r²SCAN DFPT Γ-point phonons, permittivity and Born charges with their ground state (12 atoms, 147 k-points, further k-points of its own for the field's response): 6.8 min on 4 vCPUs (AMD EPYC 7R43).", "pydefect, finite-size charge corrections, 17 runs: 2 to 3 s each on 4 vCPUs, summing to 43 s.", "Our DFT code, r²SCAN relaxation of a supercell's atoms, to compare its spins, 4 runs (48 atoms, 1 k-point): from 28 s (2 steps) to 7.7 min (spin-polarised, 18 steps) on 4 vCPUs (Intel Xeon), summing to 11 min.", "Its runs, timed or not, include those on the perfect crystal, and any on an element, but not those behind its hull of competing phases."]}}